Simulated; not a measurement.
{"formula": "Ti2PdN", "space_group": "Cmcm", "property": "Bader charges", "method": {"name": "r²SCAN, with Bader's analysis of the density", "program": "our DFT code", "known_error": "In our tests on over 100 crystals, our DFT code's and VASP's mean charges of an element differed by 0.01 e in the median, and by about 0.3 e at most, in perchlorates, where our DFT code's match a calculation with all the electrons."}, "notes": ["Sites are numbered by element in the order of the structure's list, and are given only where an element's atoms differ by 0.05 e or more.", "A Bader charge is not an oxidation state: in a salt it's usually smaller, and in an alloy it also counts how the atoms share the space.", "Our own script averages the atoms' charges, and gives any maximum of the density on a bond between two like atoms of a non-metal or metalloid to those atoms.", "Electrons between the atoms, as in an electride, count as an atom's unless the density has a maximum there."], "values": {"mean_charges_e": {"Ti": 1.51, "Pd": -1.1, "N": -1.91}, "charges_of_unlike_sites_e": {"Ti1": 1.53, "Ti2": 1.48}, "mean_basin_volumes_Å3": {"Ti": 9.6, "Pd": 20.2, "N": 11.2}}, "structure": {"cell": {"a": 2.927, "b": 16.318, "c": 4.237}, "sites": [["Ti", "4c", 0, 0.1098, 0.25], ["Ti", "4c", 0, 0.2866, 0.25], ["Pd", "4c", 0, 0.4509, 0.25], ["N", "4c", 0, 0.699, 0.25]], "relaxed_in": "r²SCAN", "starting_structure": "a calculated one from the Alexandria database"}, "ground_state": {"method": "r²SCAN", "program": "our DFT code", "energy_above_hull_meV_per_atom": 22, "magnetic_order": "none"}, "run_times": {"this_property": ["Our DFT code, r²SCAN single point with Bader charges (8 atoms, 960 k-points): 29 s on 4 vCPUs (AMD EPYC)."]}}